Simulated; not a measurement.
{"formula": "Rb4U3Se10", "space_group": "I4/mmm", "property": "magnetic ground state among collinear orders", "method": {"name": "r²SCAN+rVV10", "program": "dft", "known_error": "On compounds of Ce, Yb and the actinides in our tests, it told rightly whether a magnet has a net moment or is an antiferromagnet in 29 of 41, and gave moments to 30 of 43 that have no magnetic order. Its competing phases and elements may have used any of our builds. Put on one zero, their energies agreed within 0.13 meV per atom in nine of ten, but about one magnetic run in fifty ended in another state."}, "notes": ["The moments are spins alone, and a site's is that within a sphere whose radius is about 0.4 of its atom's shortest bond.", "A label such as U1 counts that element's sites, in the structure's order.", "The values with spin–orbit coupling rest on a further run, with no atom moved and the spins started along c. All the others leave it out. A small change in an actinide's spin doesn't show that the coupling matters little.", "A partly filled 5f shell has several states in r²SCAN, and a calculation can end in one that is up to 0.1 eV per atom above the lowest, with another gap and another ranking of the magnetic orders.", "The moments on uranium are the spins alone, without the orbital moment, which opposes the spin and is usually as large or larger. The real moments on uranium, and their order, may be quite different, or they may vanish.", "The fillings of the 5f orbitals in these states weren't compared, so some of the difference between them may not be a coupling of the spins.", "r²SCAN puts the filled 5f levels of uranium too high and the empty ones too low, which can close a gap.", "r²SCAN+rVV10 can give a metal moments that are too large, or that the real one lacks, and can choose the wrong order."], "caution": "Some of these results are doubtful; see the notes after them.", "structure": {"cell": {"a": 5.438, "c": 38.611}, "sites": [["Rb", "4e", 0, 0, 0.2977], ["Rb", "4e", 0, 0, 0.4297], ["U", "2a", 0, 0, 0], ["U", "4e", 0, 0, 0.1415], ["Se", "4c", 0, 0.5, 0], ["Se", "4e", 0, 0, 0.0695], ["Se", "4e", 0, 0, 0.2089], ["Se", "8g", 0, 0.5, 0.1377]], "relaxed_in": "r²SCAN+rVV10", "starting_structure": "a calculated one from the Alexandria database"}, "values": {"magnetic_order": "antiferromagnetic", "kind_of_order_is_decided_in_this_method": true, "net_moment_μB_per_formula_unit": 0.0, "site_moments_μB": {"U1": [1.31, -1.31], "U2": [1.27, -1.27], "Se3": [0.07, -0.07]}, "with_spin_orbit": {"sizes_of_spin_moments_μB": {"U": 1.14}}, "without_it_on_the_same_k_points": {"sizes_of_spin_moments_μB": {"U": 1.29}}, "list_of_orders": [{"order": "the ground state's order (spins opposed in all of the U1–U1 pairs at 5.43 Å, all of the U2–U2 pairs at 5.43 Å, all of the U1–U2 pairs at 5.47 Å and half of the U2–U2 pairs at 9.19 Å)", "energy_meV_per_magnetic_atom": -9.8}, {"order": "spins opposed in half of the U1–U1 pairs at 5.43 Å, half of the U2–U2 pairs at 5.43 Å, all of the U1–U2 pairs at 5.47 Å and half of the U2–U2 pairs at 9.19 Å", "energy_meV_per_magnetic_atom": -0.2}, {"order": "parallel spins", "energy_meV_per_magnetic_atom": 0}]}, "ground_state": {"method": "r²SCAN+rVV10", "program": "dft", "energy_above_hull_meV_per_atom": 46}, "notes_on_the_results": {"notes": ["By their coarse meshes of k-points, the list's energies can be several meV off.", "Spins are opposed in all of the U1–U1 pairs at 5.44 Å and in all of the U2–U2 pairs at 5.44 Å. The pairs that Se bridges at over 140° are U–Se–U at 5.44 Å (174 to 180°) and 5.46 Å (180°), all opposed.", "This is the lowest state found from 12 collinear starts. The list's distances and energies, per U, are from rougher runs with fewer k-points, on the structure relaxed from parallel spins. With the two compared states relaxed and with the full k-points, this state lies 73 meV per U below parallel spins. The list leaves out further states, from +49 up.", "This order ends lower than in the list, after a relaxation that shifts atoms by up to 0.04 Å.", "Spin–orbit coupling takes the ground state's density of states at the Fermi level from 0.36 to 0.69 per eV per atom. So large a change may come from a sharp peak, and is then unreliable."]}}